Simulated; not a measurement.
{"material": "amorphous As₄₀Ge₁₀Te₅₀", "nominal_atomic_percent": {"As": 40.0, "Ge": 10.0, "Te": 50.0}, "how_its_cells_were_made": "A learned potential (a NEP) cooled 6 melts of about 100 atoms (starting temperature 1200 K) at 0.7 K/ps, under 0.3 GPa, and another, PET-MAD, annealed them. VASP, in r²SCAN+rVV10 without spin, then relaxed each glass's atoms and volume at 0 K. The melts were cooled under a load, which was chosen to bring six trial glasses near their measured densities. So fast a quench leaves more disorder than a real glass has, and the composition may really crystallise or unmix.", "cells": 6, "density": {"method": "The volume that VASP's r²SCAN+rVV10 gave after the learned potential's quench.", "known_error": "It was about 4% under the measured density in 32 chalcogenide glasses and films.", "g_per_cm3": 5.27}, "thermal_conductivity": {"method": "Calculated by the harmonic theory of Allen and Feldman, in r²SCAN+rVV10 without spin, by our plane-wave PAW DFT code. That relaxed each cell's atoms again at its volume, to 0.003 eV/Å, and found its force constants by perturbation theory, at 300 eV and Γ. They were interpolated to 4×4×4 wavevectors, with the long-ranged forces of the Born charges. Those forces are left out in cells 1 and 6, where the filled and empty levels at that k-point, which may be a defect's, lie within 0.5 eV, and the levels there are smeared by 0.05 eV. A mode's diffusivity sums its couplings to the others by the heat flux, and we gave that sum's delta function a Gaussian's standard deviation of 0.31 to 0.33 meV, which is four spacings of the lower half of the modes. The modes have Bose–Einstein statistics, and the structure is frozen at every temperature. Anharmonicity, the long free paths of sound waves, any electrons' heat and a film's interfaces are left out.", "known_error": "It usually reads low, and it failed its check on changes. For about 35 chalcogenide glasses and films at room temperature, it gave a median of about 0.75 of the measured value, and 0.6 to 1.15 for eight in ten. Most bulk selenides read about 0.7, as did Ge₂Sb₂Te₅, the best-measured film, while one laboratory's films and two Te-rich glasses mostly read high. It followed the changes among bulk Ge–Ga–Se glasses, but among like tellurides it did worse than assuming none. Other temperatures are unchecked, and many such glasses soften or crystallise below 600 K.", "numerical_tests": "In tests on about ten chalcogenide cells, another k-point moved the value at 300 K by up to 4%, and the recommended 500 eV by about 1% at most. Leaving out the Born charges' forces lowered it by 2 to 6%. VASP's force constants, with our own sum, gave 7% more in one cell. Twice the atoms moved GeSe₂'s by −1 ± 3%.", "cautions": ["Some of these results are doubtful; see the notes after them."], "at_300_k_w_per_m_k": 0.132, "its_standard_error_over_the_cells": 0.001, "by_cell_at_300_k_w_per_m_k": {"1": 0.137, "2": 0.128, "3": 0.129, "4": 0.132, "5": 0.134, "6": 0.13}, "thermal_diffusivity_at_300_k_mm2_per_s": 0.105, "by_temperature_w_per_m_k": {"100 K": 0.123, "150 K": 0.128, "200 K": 0.13, "250 K": 0.131, "300 K": 0.132, "400 K": 0.132, "500 K": 0.132, "600 K": 0.133}, "notes_on_the_results": {"cautions": ["In cells 1 and 6, some interpolated modes away from Γ are imaginary, and are left out."]}}, "minimum_thermal_conductivity": {"method": "Cahill and Pohl's formula, for comparison, with the speeds of sound from Voigt's averages of VASP's r²SCAN+rVV10 elastic constants. For those a learned potential proposed how the ions follow a strain.", "known_error": "It reads high. For about 35 chalcogenides, the value at 300 K was a median 1.3 times the measured one, and 1.1 to 2.1 for eight in ten. Such cells' Young's moduli average about 14% under the measured ones, so the speeds are probably a little low.", "longitudinal_and_transverse_speeds_km_per_s": [2.29, 1.22], "at_300_k_w_per_m_k": 0.26, "at_high_temperature_w_per_m_k": 0.26}, "thermodynamics": {"method": "Our harmonic sums over the same r²SCAN+rVV10 modes of our DFT code, at constant volume.", "known_error": "They weren't checked against measurements. They leave out anharmonicity, expansion, the glass transition and the configurational entropy.", "heat_capacity_j_per_g_k": {"100 K": 0.187, "150 K": 0.215, "200 K": 0.228, "250 K": 0.234, "300 K": 0.238, "400 K": 0.242, "500 K": 0.243, "600 K": 0.244}, "vibrational_entropy_at_300_k_j_per_k_and_mole_of_atoms": 45.0, "zero_point_energy_mev_per_atom": 22.4}, "vibrations": {"method": "Our sums over the same harmonic r²SCAN+rVV10 modes and Allen–Feldman diffusivities of our DFT code, with the cells pooled. A participation ratio is 1 where all atoms share a mode's energy equally.", "known_error": "They weren't checked against measurements. In four cells of various glasses, VASP's wavenumbers agreed within about 5 cm⁻¹ (root mean square). So small a cell describes the lowest band poorly, and overstates a localised mode's participation ratio.", "columns": ["per cent of the modes", "their mean diffusivity in mm²/s", "per cent of the conductivity at 300 K", "their mean participation ratio at Γ", "per cent of the infrared intensity at Γ, by the Born charges of cells 2, 3, 4 and 5"], "by_wavenumber_per_cm": {"0 to 20": [3.0, 0.467, 13.7, 0.35, 1.1], "20 to 40": [10.9, 0.267, 28.6, 0.4, 4.4], "40 to 60": [13.7, 0.185, 24.9, 0.42, 6.1], "60 to 80": [13.2, 0.13, 16.8, 0.43, 9.0], "80 to 100": [10.1, 0.081, 7.9, 0.36, 7.8], "100 to 120": [5.4, 0.034, 1.8, 0.2, 6.6], "120 to 140": [3.7, 0.02, 0.7, 0.11, 9.0], "140 to 160": [4.2, 0.017, 0.7, 0.1, 9.5], "160 to 180": [4.9, 0.014, 0.7, 0.08, 9.2], "180 to 200": [9.7, 0.019, 1.7, 0.12, 15.1], "200 to 220": [9.2, 0.02, 1.6, 0.14, 11.3], "220 to 240": [7.4, 0.012, 0.8, 0.09, 6.9], "240 to 260": [3.8, 0.005, 0.2, 0.05, 3.3], "260 to 280": [0.8, 0.001, 0.0, 0.03, 0.6]}}, "dielectric_response": {"method": "Perturbation theory in r²SCAN+rVV10 by our DFT code, on one shifted k-point, with the ions' part from the harmonic modes at Γ. One soft mode can dominate that part in a cell, so these are medians over cells 2, 3, 4 and 5.", "known_error": "These weren't checked against measurements, and defect levels in a quenched cell's gap can inflate them. In 99 chalcogenide cells the electronic constant was a median 6% above that of a method in VASP, and the static one 9%. In cells 2, 3, 4 and 5, the program warned that the k-points may be too few for this response.", "electronic_dielectric_constant": 16.4, "static_dielectric_constant": 28.2, "mean_born_charges_e": {"As": 0.55, "Ge": 1.94, "Te": -0.82}}, "run_times": ["r²SCAN+rVV10 relaxation, perturbation theory and Allen–Feldman sums in our DFT code, 2 runs (100 atoms): 1,030 to 2,671 s each on 16 vCPUs (AMD EPYC).", "r²SCAN+rVV10 relaxation, perturbation theory with a field and Allen–Feldman sums in our DFT code, 4 runs (100 atoms): 1,092 to 1,231 s each on 16 vCPUs (AMD EPYC)."]}